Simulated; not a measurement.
{"material": "Cu₃Au(111) on MoC(10−11) (tungsten carbide structure)", "family": "metal films on conducting carbides and nitrides", "design": {"metal": "Cu3Au(111)", "substrate": "MoC(10-11)"}, "interface": "Cu₃Au(111) on MoC(10−11) (tungsten carbide structure)", "metal_structure": "L1₂", "model": "A clean film on a clean face, at 0 K. It is strained to a common cell with at least six of its atoms to a layer, and never to a smaller one or a multiple of that, even where the two lattices match, so it usually meets the face at many different sites. The work of adhesion is the work to part them, or twice the metal's surface energy if that is less. The contact angle follows from it by the Young–Dupré equation.", "method": "r²SCAN+rVV10 with PAW at 450 eV, in the DFT code. The learned potential PET-MAD searched for the face's reconstruction and the film's placing, and DFT relaxed the lowest that it found, with the ceramic's lower half held and the film's outer layers rigid. There is no dipole correction. Each material's crystal and surface energy, and an insulator's band edges, were calculated once beforehand, and aren't among this design's timed runs.", "check_against_measurements": {"summary": "The work of adhesion was compared with published wetting, mostly read at second hand (Samsonov 1980, Xiao 1996, Nicholas 1998, Frage 2002, and others). Nearly all is of liquid drops, whose works were divided by 0.78, the median ratio of the liquids' measured tensions to the calculated surface energies. Only six pairs on these crystals were scored, too few for a verdict. Changes between Ag, Cu, Co and Ni on TiN were 0.89 J/m² off, against 1.68 for predicting none. The one change of substrate was 2.7 J/m² off, against a single doubtful angle for Co on ZrN, so the least change is supported only for a change of metal. On TiN and TiC, Ag, Cu, Co and Sn came out 0.5 to 1.2 J/m² too high. Pairs that reacted in the laboratory or were disputed were left out, though some are allowed here, such as Co on TiC. The angle was not scored, and the height is unchecked. Those six are all on the rock salt structure. Two that were found later, Cu on Mo₂C and Ag on Ti₂SnC, were missed by 0.1 and 0.2 J/m². The second was calculated to wet fully, so its value is just twice silver's surface energy. The other structures are unchecked, as are films of Sb, Bi and compounds.", "properties": {"work of adhesion": {"bar": "missed, with an error in a change of 1.30 J/m² where at most 0.45 was allowed, on 4 independent changes where 8 were needed", "least_change_taken_as_resolved": "1.5 J/m²"}}}, "warnings": ["The film is perfectly ordered, and none of its elements is let gather at a face. Its contact angle is only formal."], "work_of_adhesion_J_per_m2": 2.99, "work_to_part_J_per_m2": 2.99, "work_to_part_before_sides_relax_J_per_m2": 3.67, "work_to_part_by_PET_MAD_J_per_m2": 2.33, "given_back_as_sides_relax_J_per_m2": {"film": 0.6, "ceramic": 0.08}, "contact_angle_degrees": 33, "metal_surface_energy_J_per_m2": 1.63, "ceramic_surface_energy_mean_of_both_faces_J_per_m2": 3.87, "first_layer_above_highest_ceramic_atom_angstrom": 2.09, "first_layer_to_nearest_ceramic_atom": {"Au–C": {"least_angstrom": 2.68, "mean_angstrom": 3.06, "film_atoms": 5, "film_atoms_near_the_least": 3, "near_means_within_angstrom": 0.35}, "Au–Mo": {"least_angstrom": 2.7, "mean_angstrom": 2.8, "film_atoms": 5, "film_atoms_near_the_least": 5, "near_means_within_angstrom": 0.35}, "Cu–C": {"least_angstrom": 2.01, "mean_angstrom": 2.64, "film_atoms": 15, "film_atoms_near_the_least": 7, "near_means_within_angstrom": 0.35}, "Cu–Mo": {"least_angstrom": 2.56, "mean_angstrom": 2.62, "film_atoms": 15, "film_atoms_near_the_least": 15, "near_means_within_angstrom": 0.35}}, "in_the_top_angstrom_of_a_cell_of_the_bare_face": "1 Mo and 1 C", "area_angstrom2": 120.7, "film_principal_strains": [0.0478, -0.0367], "angle_as_laid_between_film_shortest_in_plane_bond_and_face_shortest_repeat_degrees": 24.6, "k_mesh": [3, 2, 1], "crystals": ["MoC is indexed in P-6m2, with a = 2.906 Å, c = 2.815 Å, as DFT relaxed it. It started from the Materials Project's entry mp-2305, which PET-MAD relaxed first.", "Cu₃Au is indexed in Pm-3m, with a = 3.716 Å, as DFT relaxed it. It started from the Crystallography Open Database's entry 9013496, which PET-MAD relaxed first."], "structure_relaxed_by_PET_MAD": {"cell_angstrom": [[-4.961, -8.136, 0.0], [13.181, -2.712, 0.0], [0.0, 0.0, 27.443]], "elements": ["C", "C", "C", "C", "C", "C", "C", "C", "C", "C", "C", "Mo", "Mo", "Mo", "Mo", "Mo", "Mo", "Mo", "Mo", "Mo", "Mo", "Mo", "C", "C", "C", "C", "C", "C", "C", "C", "C", "C", "C", "Mo", "Mo", "Mo", "Mo", "Mo", "Mo", "Mo", "Mo", "Mo", "Mo", "Mo", "C", "C", "C", "C", "C", "C", "C", "C", "C", "C", "C", "Mo", "Mo", "Mo", "Mo", "Mo", "Mo", "Mo", "Mo", "Mo", "Mo", "Mo", "C", "C", "C", "C", "C", "C", "C", "C", "C", "C", "C", "Mo", "Mo", "Mo", "Mo", "Mo", "Mo", "Mo", "Mo", "Mo", "Mo", "Mo", "C", "C", "C", "C", "C", "C", "C", "C", "C", "C", "C", "Mo", "Mo", "Mo", "Mo", "Mo", "Mo", "Mo", "Mo", "Mo", "Mo", "Mo", "Cu", "Cu", "Cu", "Cu", "Cu", "Cu", "Cu", "Cu", "Cu", "Cu", "Cu", "Cu", "Cu", "Cu", "Cu", "Au", "Au", "Au", "Au", "Au", "Cu", "Cu", "Cu", "Cu", "Cu", "Cu", "Cu", "Cu", "Cu", "Cu", "Cu", "Cu", "Cu", "Cu", "Cu", "Au", "Au", "Au", "Au", "Au", "Cu", "Cu", "Cu", "Cu", "Cu", "Cu", "Cu", "Cu", "Cu", "Cu", "Cu", "Cu", "Cu", "Cu", "Cu", "Au", "Au", "Au", "Au", "Au", "Cu", "Cu", "Cu", "Cu", "Cu", "Cu", "Cu", "Cu", "Cu", "Cu", "Cu", "Cu", "Cu", "Cu", "Cu", "Au", "Au", "Au", "Au", "Au"], "positions_angstrom": [[4.135, -7.75, 5.5], [0.089, -7.75, 5.5], [-3.956, -7.75, 5.5], [7.137, -5.038, 5.5], [3.091, -5.038, 5.5], [-0.954, -5.038, 5.5], [8.181, -7.75, 5.5], [6.094, -2.326, 5.5], [2.048, -2.326, 5.5], [11.183, -5.038, 5.5], [10.139, -2.326, 5.5], [6.303, -6.916, 5.746], [2.257, -6.916, 5.746], [-1.789, -6.916, 5.746], [9.305, -4.204, 5.746], [5.259, -4.204, 5.746], [1.213, -4.204, 5.746], [10.348, -6.916, 5.746], [3.301, -9.628, 5.746], [4.216, -1.492, 5.746], [0.17, -1.492, 5.746], [7.346, -9.628, 5.746], [5.309, -5.742, 7.317], [1.264, -5.742, 7.317], [-2.782, -5.742, 7.317], [8.312, -3.03, 7.317], [4.266, -3.03, 7.317], [0.22, -3.03, 7.317], [9.355, -5.742, 7.317], [2.307, -8.454, 7.317], [-1.738, -8.454, 7.317], [12.357, -3.03, 7.317], [6.353, -8.454, 7.317], [4.309, -7.683, 7.6], [0.263, -7.683, 7.6], [-3.783, -7.683, 7.6], [7.311, -4.971, 7.6], [3.265, -4.971, 7.6], [-0.781, -4.971, 7.6], [8.354, -7.683, 7.6], [6.267, -2.259, 7.6], [2.222, -2.259, 7.6], [11.357, -4.971, 7.6], [10.313, -2.259, 7.6], [3.324, -6.505, 9.179], [-0.722, -6.505, 9.179], [8.414, -9.217, 9.179], [6.326, -3.793, 9.179], [2.28, -3.793, 9.179], [-1.765, -3.793, 9.179], [7.37, -6.505, 9.179], [0.322, -9.217, 9.179], [1.237, -1.081, 9.179], [10.372, -3.793, 9.179], [4.368, -9.217, 9.179], [5.365, -5.723, 9.497], [1.314, -5.727, 9.497], [-2.724, -5.718, 9.491], [8.369, -3.003, 9.495], [4.324, -3.01, 9.49], [0.274, -3.01, 9.484], [9.41, -5.719, 9.488], [2.359, -8.433, 9.502], [-1.684, -8.432, 9.495], [12.411, -3.007, 9.484], [6.4, -8.43, 9.496], [5.442, -7.251, 11.095], [1.382, -7.251, 11.084], [-2.658, -7.246, 11.063], [8.455, -4.541, 11.084], [4.41, -4.546, 11.068], [0.35, -4.548, 11.059], [9.494, -7.234, 11.063], [7.397, -1.822, 11.076], [3.346, -1.831, 11.064], [-0.697, -1.825, 11.063], [6.476, -9.952, 11.054], [3.419, -6.478, 11.396], [-0.652, -6.477, 11.408], [8.501, -9.179, 11.363], [6.431, -3.763, 11.379], [2.374, -3.766, 11.368], [-1.667, -3.745, 11.377], [7.469, -6.471, 11.386], [0.392, -9.186, 11.395], [1.315, -1.054, 11.367], [10.473, -3.754, 11.373], [4.448, -9.182, 11.413], [3.464, -7.986, 12.941], [-0.621, -8.022, 12.955], [-4.631, -8.001, 12.855], [6.522, -5.315, 12.93], [2.454, -5.296, 12.892], [-1.6, -5.259, 12.942], [7.554, -7.998, 12.926], [5.445, -2.582, 12.876], [1.383, -2.599, 12.864], [10.556, -5.264, 12.874], [9.504, -2.589, 12.946], [5.518, -7.225, 13.265], [1.419, -7.254, 13.242], [-2.669, -7.223, 13.232], [8.527, -4.485, 13.223], [4.504, -4.476, 13.217], [0.439, -4.527, 13.202], [9.59, -7.228, 13.215], [7.416, -1.785, 13.25], [3.376, -1.836, 13.228], [-0.605, -1.782, 13.257], [6.567, -9.914, 13.199], [5.052, -17.255, 15.657], [18.585, -14.287, 14.901], [14.456, -11.662, 15.559], [9.253, -14.27, 15.493], [13.079, -16.69, 15.496], [12.257, -10.788, 15.028], [7.125, -13.111, 15.751], [16.549, -13.096, 15.629], [10.897, -16.015, 14.889], [16.082, -18.977, 14.993], [6.741, -15.589, 15.009], [7.647, -10.668, 15.49], [11.552, -18.611, 15.03], [11.738, -13.83, 15.597], [15.362, -16.634, 15.04], [9.936, -11.8, 15.436], [4.651, -14.062, 15.596], [14.293, -14.292, 15.402], [8.796, -17.022, 15.648], [18.687, -11.65, 15.582], [8.137, -11.92, 17.681], [16.506, -17.372, 17.655], [12.484, -14.633, 17.73], [7.508, -17.396, 17.707], [16.991, -11.876, 17.691], [10.232, -13.244, 17.66], [5.504, -15.848, 17.626], [14.472, -15.988, 17.527], [14.717, -10.408, 17.674], [19.082, -13.356, 17.529], [10.31, -10.599, 17.715], [5.74, -13.297, 17.789], [14.698, -13.222, 17.692], [10.175, -15.774, 17.471], [14.28, -18.625, 17.725], [7.862, -14.723, 17.635], [8.182, -9.17, 17.577], [12.07, -17.384, 17.639], [12.518, -11.915, 17.48], [16.785, -14.698, 17.587], [10.933, -11.933, 19.798], [6.312, -14.645, 19.798], [15.213, -14.645, 19.798], [10.593, -17.357, 19.798], [19.834, -11.933, 19.798], [8.793, -10.577, 19.798], [17.353, -16.001, 19.798], [13.073, -13.289, 19.798], [8.452, -16.001, 19.798], [12.733, -18.713, 19.798], [8.623, -13.289, 19.798], [4.002, -16.001, 19.798], [12.903, -16.001, 19.798], [13.243, -10.577, 19.798], [17.523, -13.289, 19.798], [6.142, -17.357, 19.798], [6.482, -11.933, 19.798], [15.383, -11.933, 19.798], [10.763, -14.645, 19.798], [15.043, -17.357, 19.798], [4.659, -17.357, 21.943], [18.18, -14.645, 21.943], [13.9, -11.933, 21.943], [9.279, -14.645, 21.943], [13.56, -17.357, 21.943], [11.76, -10.577, 21.943], [7.139, -13.289, 21.943], [16.04, -13.289, 21.943], [11.419, -16.001, 21.943], [15.7, -18.713, 21.943], [6.969, -16.001, 21.943], [7.309, -10.577, 21.943], [11.249, -18.713, 21.943], [11.59, -13.289, 21.943], [15.87, -16.001, 21.943], [9.449, -11.933, 21.943], [4.829, -14.645, 21.943], [13.73, -14.645, 21.943], [9.109, -17.357, 21.943], [18.35, -11.933, 21.943]]}, "structure_relaxed_by_DFT": {"cell_angstrom": [[-4.961, -8.136, 0.0], [13.181, -2.712, 0.0], [0.0, 0.0, 27.443]], "elements": ["C", "C", "C", "C", "C", "C", "C", "C", "C", "C", "C", "Mo", "Mo", "Mo", "Mo", "Mo", "Mo", "Mo", "Mo", "Mo", "Mo", "Mo", "C", "C", "C", "C", "C", "C", "C", "C", "C", "C", "C", "Mo", "Mo", "Mo", "Mo", "Mo", "Mo", "Mo", "Mo", "Mo", "Mo", "Mo", "C", "C", "C", "C", "C", "C", "C", "C", "C", "C", "C", "Mo", "Mo", "Mo", "Mo", "Mo", "Mo", "Mo", "Mo", "Mo", "Mo", "Mo", "C", "C", "C", "C", "C", "C", "C", "C", "C", "C", "C", "Mo", "Mo", "Mo", "Mo", "Mo", "Mo", "Mo", "Mo", "Mo", "Mo", "Mo", "C", "C", "C", "C", "C", "C", "C", "C", "C", "C", "C", "Mo", "Mo", "Mo", "Mo", "Mo", "Mo", "Mo", "Mo", "Mo", "Mo", "Mo", "Cu", "Cu", "Cu", "Cu", "Cu", "Cu", "Cu", "Cu", "Cu", "Cu", "Cu", "Cu", "Cu", "Cu", "Cu", "Au", "Au", "Au", "Au", "Au", "Cu", "Cu", "Cu", "Cu", "Cu", "Cu", "Cu", "Cu", "Cu", "Cu", "Cu", "Cu", "Cu", "Cu", "Cu", "Au", "Au", "Au", "Au", "Au", "Cu", "Cu", "Cu", "Cu", "Cu", "Cu", "Cu", "Cu", "Cu", "Cu", "Cu", "Cu", "Cu", "Cu", "Cu", "Au", "Au", "Au", "Au", "Au", "Cu", "Cu", "Cu", "Cu", "Cu", "Cu", "Cu", "Cu", "Cu", "Cu", "Cu", "Cu", "Cu", "Cu", "Cu", "Au", "Au", "Au", "Au", "Au"], "positions_angstrom": [[4.135, -7.75, 5.5], [0.089, -7.75, 5.5], [-3.956, -7.75, 5.5], [7.137, -5.038, 5.5], [3.091, -5.038, 5.5], [-0.954, -5.038, 5.5], [8.181, -7.75, 5.5], [6.094, -2.326, 5.5], [2.048, -2.326, 5.5], [11.183, -5.038, 5.5], [10.139, -2.326, 5.5], [6.303, -6.916, 5.746], [2.257, -6.916, 5.746], [-1.789, -6.916, 5.746], [9.305, -4.204, 5.746], [5.259, -4.204, 5.746], [1.213, -4.204, 5.746], [10.348, -6.916, 5.746], [3.301, -9.628, 5.746], [4.216, -1.492, 5.746], [0.17, -1.492, 5.746], [7.346, -9.628, 5.746], [5.309, -5.742, 7.317], [1.264, -5.742, 7.317], [-2.782, -5.742, 7.317], [8.312, -3.03, 7.317], [4.266, -3.03, 7.317], [0.22, -3.03, 7.317], [9.355, -5.742, 7.317], [2.307, -8.454, 7.317], [-1.738, -8.454, 7.317], [12.357, -3.03, 7.317], [6.353, -8.454, 7.317], [4.309, -7.683, 7.6], [0.263, -7.683, 7.6], [-3.783, -7.683, 7.6], [7.311, -4.971, 7.6], [3.265, -4.971, 7.6], [-0.781, -4.971, 7.6], [8.354, -7.683, 7.6], [6.267, -2.259, 7.6], [2.222, -2.259, 7.6], [11.357, -4.971, 7.6], [10.313, -2.259, 7.6], [3.324, -6.505, 9.179], [-0.722, -6.505, 9.179], [8.414, -9.217, 9.179], [6.326, -3.793, 9.179], [2.28, -3.793, 9.179], [-1.765, -3.793, 9.179], [7.37, -6.505, 9.179], [0.322, -9.217, 9.179], [1.237, -1.081, 9.179], [10.372, -3.793, 9.179], [4.368, -9.217, 9.179], [5.362, -5.724, 9.49], [1.312, -5.726, 9.487], [-2.73, -5.718, 9.485], [8.365, -3.007, 9.492], [4.318, -3.013, 9.484], [0.27, -3.01, 9.484], [9.407, -5.721, 9.487], [2.358, -8.435, 9.489], [-1.69, -8.434, 9.487], [12.406, -3.01, 9.482], [6.399, -8.431, 9.49], [5.415, -7.262, 11.094], [1.353, -7.262, 11.071], [-2.69, -7.254, 11.057], [8.421, -4.548, 11.084], [4.38, -4.554, 11.067], [0.325, -4.556, 11.059], [9.467, -7.249, 11.065], [7.366, -1.832, 11.07], [3.318, -1.842, 11.061], [-0.729, -1.837, 11.062], [6.452, -9.963, 11.053], [3.381, -6.491, 11.369], [-0.683, -6.489, 11.378], [8.464, -9.192, 11.345], [6.391, -3.773, 11.358], [2.341, -3.778, 11.351], [-1.7, -3.762, 11.364], [7.433, -6.482, 11.369], [0.362, -9.2, 11.365], [1.285, -1.066, 11.353], [10.436, -3.769, 11.363], [4.416, -9.194, 11.395], [3.423, -7.999, 12.923], [-0.673, -8.041, 12.931], [-4.681, -8.024, 12.842], [6.48, -5.323, 12.908], [2.421, -5.311, 12.871], [-1.636, -5.284, 12.932], [7.515, -8.014, 12.915], [5.392, -2.595, 12.856], [1.327, -2.613, 12.853], [10.499, -5.286, 12.852], [9.451, -2.611, 12.944], [5.475, -7.222, 13.23], [1.396, -7.264, 13.188], [-2.684, -7.235, 13.185], [8.475, -4.502, 13.199], [4.458, -4.506, 13.187], [0.409, -4.549, 13.168], [9.545, -7.254, 13.179], [7.382, -1.802, 13.209], [3.349, -1.833, 13.191], [-0.646, -1.792, 13.225], [6.532, -9.931, 13.161], [5.005, -17.268, 15.581], [18.519, -14.256, 14.894], [14.382, -11.663, 15.462], [9.197, -14.27, 15.406], [13.056, -16.677, 15.455], [12.171, -10.78, 15.023], [7.081, -13.086, 15.705], [16.48, -13.045, 15.588], [10.866, -16.007, 14.865], [16.041, -18.981, 14.971], [6.722, -15.601, 15.003], [7.601, -10.667, 15.44], [11.496, -18.589, 15.015], [11.686, -13.824, 15.537], [15.344, -16.644, 15.052], [9.868, -11.814, 15.367], [4.648, -14.037, 15.518], [14.251, -14.284, 15.318], [8.79, -17.065, 15.588], [18.639, -11.634, 15.527], [8.121, -11.911, 17.611], [16.518, -17.347, 17.592], [12.456, -14.641, 17.638], [7.513, -17.402, 17.645], [16.99, -11.864, 17.636], [10.199, -13.236, 17.589], [5.491, -15.866, 17.536], [14.46, -15.963, 17.482], [14.716, -10.443, 17.589], [19.079, -13.328, 17.487], [10.304, -10.585, 17.619], [5.714, -13.302, 17.717], [14.687, -13.222, 17.603], [10.139, -15.766, 17.393], [14.277, -18.581, 17.62], [7.835, -14.724, 17.553], [8.164, -9.158, 17.506], [12.046, -17.372, 17.578], [12.498, -11.933, 17.404], [16.785, -14.679, 17.488], [10.923, -11.935, 19.7], [6.303, -14.647, 19.7], [15.203, -14.647, 19.7], [10.583, -17.359, 19.7], [19.824, -11.935, 19.7], [8.783, -10.579, 19.7], [17.344, -16.003, 19.7], [13.063, -13.291, 19.7], [8.443, -16.003, 19.7], [12.723, -18.715, 19.7], [8.613, -13.291, 19.7], [3.992, -16.003, 19.7], [12.893, -16.003, 19.7], [13.233, -10.579, 19.7], [17.514, -13.291, 19.7], [6.133, -17.359, 19.7], [6.473, -11.935, 19.7], [15.374, -11.935, 19.7], [10.753, -14.647, 19.7], [15.033, -17.359, 19.7], [4.649, -17.359, 21.846], [18.17, -14.647, 21.846], [13.89, -11.935, 21.846], [9.27, -14.647, 21.846], [13.55, -17.359, 21.846], [11.75, -10.579, 21.846], [7.13, -13.291, 21.846], [16.03, -13.291, 21.846], [11.41, -16.003, 21.846], [15.69, -18.715, 21.846], [6.959, -16.003, 21.846], [7.3, -10.579, 21.846], [11.24, -18.715, 21.846], [11.58, -13.291, 21.846], [15.86, -16.003, 21.846], [9.44, -11.935, 21.846], [4.819, -14.647, 21.846], [13.72, -14.647, 21.846], [9.1, -17.359, 21.846], [18.34, -11.935, 21.846]]}, "run_times": ["search of a film's placings with PET-MAD (190 atoms): 165 s on 16 vCPUs (AMD EPYC).", "r²SCAN+rVV10 relaxation of a slab, 6 runs (80 to 190 atoms): 109 to 2,198 s each on 16 vCPUs (AMD EPYC, Intel Xeon)."]}